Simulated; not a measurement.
{"formula": "SiC", "space_group": "P3m1", "property": "lattice thermal conductivity", "of": {"temperature_K": 300}, "method": {"name": "the phonons' Boltzmann equation with three-phonon, four-phonon and isotope scattering, and wave-like tunnelling between branches, on forces from r²SCAN", "program": "The DFT code, phono3py 4.13 and FourPhonon 1.3, with our own scripts for the force constants", "known_error": "In our test of r²SCAN near 300 K on 44 crystals that are bonded in three dimensions, it lay typically 13% above single crystals' measured values and 50% above polycrystals', and one in ten was off by a factor of 2."}, "notes": ["The conductivity is a mean over directions, for the perfect lattice as it is at 0 K, whether or not that survives to this temperature.", "The force constants were fitted to the forces in 48 randomly displaced supercells, with Born charges found by perturbation theory with r²SCAN.", "The strongest bonds set the cubic forces' share, which says little of a loosely held atom.", "The carriers' medians are weighted by the heat that each mode carries, and that of the free path needn't be the product of the other two. These medians follow whichever modes still carry the heat, so more scattering can raise them.", "Branches are counted from the lowest at each wavevector.", "The phonons' mesh has 147 wavevectors, and a listed mode's share of the heat is that of all its equivalent wavevectors together. The modes nearest Γ also stand for the longer waves that the mesh misses, so their shares, and those of the lowest frequencies, depend on the mesh.", "Tunnelling between branches is in the conductivity, and is left out of the shares of the heat and of the medians.", "Wavevectors q are in the reciprocal axes of the conventional cell.", "The remaining notes are on the crystal's structure and ground state.", "The gap in r²SCAN is typically 20 to 30% too narrow, by our tests."], "caution": "Some of these results are doubtful; see the notes after them.", "structure": {"cell": {"a": 3.078, "c": 45.335}, "sites": [["Si", "1a", 0, 0, 0], ["Si", "1a", 0, 0, 0.1111], ["Si", "1a", 0, 0, 0.2223], ["Si", "1a", 0, 0, 0.3334], ["Si", "1a", 0, 0, 0.4445], ["Si", "1a", 0, 0, 0.5556], ["Si", "1a", 0, 0, 0.6668], ["Si", "1a", 0, 0, 0.7779], ["Si", "1b", "1/3", "2/3", 0.0556], ["Si", "1b", "1/3", "2/3", 0.2778], ["Si", "1b", "1/3", "2/3", 0.5001], ["Si", "1b", "1/3", "2/3", 0.7224], ["Si", "1b", "1/3", "2/3", 0.889], ["Si", "1c", "2/3", "1/3", 0.1667], ["Si", "1c", "2/3", "1/3", 0.389], ["Si", "1c", "2/3", "1/3", 0.6112], ["Si", "1c", "2/3", "1/3", 0.8334], ["Si", "1c", "2/3", "1/3", 0.9445], ["C", "1a", 0, 0, 0.0417], ["C", "1a", 0, 0, 0.1528], ["C", "1a", 0, 0, 0.2639], ["C", "1a", 0, 0, 0.375], ["C", "1a", 0, 0, 0.4862], ["C", "1a", 0, 0, 0.5973], ["C", "1a", 0, 0, 0.7084], ["C", "1a", 0, 0, 0.8196], ["C", "1b", "1/3", "2/3", 0.0974], ["C", "1b", "1/3", "2/3", 0.3196], ["C", "1b", "1/3", "2/3", 0.5419], ["C", "1b", "1/3", "2/3", 0.7641], ["C", "1b", "1/3", "2/3", 0.9308], ["C", "1c", "2/3", "1/3", 0.2085], ["C", "1c", "2/3", "1/3", 0.4308], ["C", "1c", "2/3", "1/3", 0.653], ["C", "1c", "2/3", "1/3", 0.8751], ["C", "1c", "2/3", "1/3", 0.9862]], "relaxed_in": "r²SCAN", "starting_structure": "a calculated one from the Materials Project"}, "values": {"conductivity_W_per_m_K": 390, "conductivity_by_axis_W_per_m_K": null, "isotopically_pure_conductivity_W_per_m_K": 440, "conductivity_in_100_nm_grains_W_per_m_K": 85, "frequency_below_which_heat_is_carried_in_100_nm_grains_cm-1": {"50%": 299, "90%": 460}, "percent_of_heat_by_the_lowest_three_branches_in_100_nm_grains": 10, "lattice_thermal_diffusivity_mm2_per_s": 180, "isochoric_heat_capacity_MJ_per_m3_K": 2.14, "heat_carriers": {"median_free_path_nm": 790, "median_speed_km_per_s": 6.7, "median_lifetime_ps": 110, "percent_of_heat_capacity_that_carries_half_the_heat": 1.7}, "frequency_below_which_heat_is_carried_cm-1": {"50%": 162, "90%": 346}, "percent_of_heat_by_frequency_cm-1": {"0 to 50": 9, "50 to 100": 6, "100 to 150": 30, "150 to 200": 10, "200 to 250": 17, "250 to 300": 10, "300 to 350": 9, "350 to 400": 3, "400 to 450": 3, "over 450": 3}, "percent_of_heat_by_branch": {"1": 12, "2": 12, "3": 5, "4": 7, "5": 7, "6": 6, "7 to 108": 51}, "modes_that_carry_the_most_heat": [{"branch": 1, "at": "q = (1/7, 0, 0)", "equivalent_wavevectors": 6, "frequency_cm-1": 127, "speed_km_per_s": 6.9, "lifetime_ps": 180, "percent_of_heat": 3.6}, {"branch": 4, "at": "q = (0, 0, 1/3)", "equivalent_wavevectors": 2, "frequency_cm-1": 36, "speed_km_per_s": 7.2, "lifetime_ps": 1600, "percent_of_heat": 3.5}, {"branch": 5, "at": "q = (0, 0, 1/3)", "equivalent_wavevectors": 2, "frequency_cm-1": 36, "speed_km_per_s": 7.2, "lifetime_ps": 1600, "percent_of_heat": 3.5}, {"branch": 2, "at": "q = (1/7, 0, 0)", "equivalent_wavevectors": 6, "frequency_cm-1": 133, "speed_km_per_s": 6.4, "lifetime_ps": 200, "percent_of_heat": 3.5}, {"branch": 1, "at": "q = (0, 1/7, 1/3)", "equivalent_wavevectors": 6, "frequency_cm-1": 129, "speed_km_per_s": 6.9, "lifetime_ps": 170, "percent_of_heat": 3.4}, {"branch": 2, "at": "q = (1/7, 0, 1/3)", "equivalent_wavevectors": 6, "frequency_cm-1": 134, "speed_km_per_s": 6.5, "lifetime_ps": 200, "percent_of_heat": 3.4}, {"branch": 1, "at": "q = (1/7, 0, 1/3)", "equivalent_wavevectors": 6, "frequency_cm-1": 129, "speed_km_per_s": 6.9, "lifetime_ps": 170, "percent_of_heat": 3.3}, {"branch": 2, "at": "q = (0, 1/7, 1/3)", "equivalent_wavevectors": 6, "frequency_cm-1": 134, "speed_km_per_s": 6.5, "lifetime_ps": 200, "percent_of_heat": 3.3}], "heat_capacity_weighted_anharmonic_linewidth_percent_of_frequency": 0.13, "cubic_forces_at_classical_thermal_displacements_percent_of_harmonic": 10, "four_phonon_percent_of_heat_carrying_phonons_scattering": 1, "tunnelling_percent_of_conductivity": 1}, "measured": ["Measured on SiC (phase not stated): thermal conductivity 500 W/(m K).", "Measured on SiC (α, P63mc): thermal conductivity 490 W/(m K) (300 K).", "Measured on SiC (4H, P63mc): thermal conductivity 4.9 W/(cm K) (300 K)."], "ground_state": {"method": "r²SCAN", "program": "dft", "energy_above_hull_meV_per_atom": 0, "magnetic_order": "none"}, "notes_on_the_results": {"notes": ["The values by direction aren't settled, since the mesh of phonons is too coarse for them.", "The conductivity would be 1% higher without four-phonon scattering, and 2% lower in the relaxation-time approximation.", "Our own correction for the longest sound waves, which phono3py's mesh samples poorly, has taken 2% off the conductivity.", "The grains' walls are taken to scatter every phonon. The conductivity in grains includes 4.1 W/(m K) of tunnelling, which was calculated again with the walls' scattering added to the modes' widths.", "By the fitted force constants, the lowest optical mode at Γ is 53 cm⁻¹, moving the atoms mostly perpendicular to c, with 70% of its kinetic energy on Si and 30% on C; and the lowest mode of the waves that double the cell, at A, is 27 cm⁻¹, moving the atoms mostly perpendicular to c, with 70% of its kinetic energy on Si and 30% on C. Under 40 cm⁻¹ the fit can be off by tens of cm⁻¹, and can hide a weak instability. A mode can be low because its atoms are heavy, so these shares needn't show which atom is held most loosely.", "A separate calculation of its harmonic spectrum, by frozen waves, found no imaginary mode at its own wavevectors."]}, "run_times": {"this_property": ["Drawing of randomly displaced supercells: 6 s on 4 vCPUs (Intel Xeon).", "r²SCAN single point, 52 runs: from 6 s (108 atoms, 9 k-points) to 76 s (180 atoms, 12 k-points) on 16 vCPUs, summing to 23 min.", "r²SCAN DFPT permittivity and Born charges with their ground state (36 atoms, 64 k-points, further k-points of its own for the field's response): 35 s on 16 vCPUs (AMD EPYC).", "phono3py and FourPhonon, phonon Boltzmann transport with three-phonon scattering and randomly sampled four-phonon processes, after a fit of force constants to given forces (36 atoms, 147 three-phonon q-points): 21 min on 16 vCPUs (AMD EPYC).", "Together these used 12 vCPU-hours."]}}